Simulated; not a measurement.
{"formula": "La2Pd4Zn5", "space_group": "Fmmm", "property": "optical response and colour of a metal", "method": {"name": "r²SCAN", "program": "dft", "known_error": "In our tests on 21 metals, its reflectance near 633 nm missed the measured one by 4 percentage points in the median, but by 19 to 28 in copper, TiN and AuAl₂, and in an earlier test by 38 in VN."}, "notes": ["The spectrum is that of independent particles, without local fields or spin–orbit coupling. The free electrons' damping isn't calculated, but taken as 0.1 eV. The transitions between bands are smeared by 0.1 eV, and their lifetimes, which would smooth peaks and dips, are left out.", "A reflectance is a flat surface's at normal incidence, and the colour is that of its mirror reflection in daylight. They and ε are means over polarisations. The film is free-standing and has that mean ε, and the sunlight is AM1.5G. The sphere is far smaller than the wavelength, and a value for a range is a mean over photon energy.", "r²SCAN misplaces the f levels of La, so the transitions from or to them are unreliable.", "The lowest plasmon is taken as the first energy at which ε₁ rises through zero with an ε₂ under 2, or under 5 if that zero is sharp. The strongest peak of energy loss can lie far higher. Over 8 eV ε₁ often grazes zero, so the plasmon can be many eV wide, and another zero could have counted. Its energy hasn't been tested against measurement."], "values": {"unscreened_plasma_energy_of_free_electrons_eV": 3.26, "least_unscreened_plasma_energy_over_polarisations_eV": 2.93, "polarisation_of_plasmon_and_onset": "along c", "lowest_plasmon_eV": 10.5, "interband_onset_eV": null, "reflectance_percent": {"450 nm": 49, "550 nm": 49, "633 nm": 58, "650 nm": 60}, "permittivity_at_633_nm": {"ε1": -6.0, "ε2": 13}, "interband_ε2": {"0.5 eV": 99, "0.75 eV": 48, "1 eV": 36, "1.25 eV": 29, "1.5 eV": 23, "2 eV": 13, "3 eV": 10, "5 eV": 7.1}, "plasmonic_quality_−ε1/ε2_at_633_nm": 0.44, "colour_CIELAB": {"L*": 77, "a*": 6, "b*": 2, "C*": 6}, "sunlight_absorbed_by_an_opaque_piece_percent": 39, "daylight_through_a_10_nm_film_percent": 34, "width_of_hyperbolic_range_eV": 0.0, "absorption_of_a_small_sphere_in_water_um2_per_um3": {"400 to 700 nm": 21, "700 to 1350 nm": 5.1}, "mean_interband_ε2_from_800_to_2500_nm": 41}, "structure": {"cell": {"a": 5.303, "b": 9.528, "c": 16.486}, "sites": [["La", "8i", 0, 0, 0.3547], ["Pd", "16m", 0, 0.1585, 0.1271], ["Zn", "4a", 0, 0, 0], ["Zn", "8e", 0.25, 0.25, 0], ["Zn", "8f", 0.25, 0.25, 0.25]], "relaxed_in": "r²SCAN", "starting_structure": "a calculated one from the Alexandria database"}, "ground_state": {"method": "r²SCAN", "program": "dft", "energy_above_hull_meV_per_atom": 13, "magnetic_order": "none"}, "notes_on_the_results": {"notes": ["The free electrons' plasma energy is 3.26 eV (2.9 along a, 3.2 along b and 3.6 along c). The plasmon is given for light polarised along c, where the crystal conducts best. With the transitions between bands, the lowest plasmon lies at 10.50 eV, where that polarisation's ε₁ rises through zero and ε₂, with the free electrons' part, is 1.5.", "For light polarised along c, the ε₂ of the transitions between bands is already over 1 at 0.3 eV, the lowest energy that is looked at, so no onset is given. A clear window, in which it stays under 1 just above the plasmon, is looked for only where the plasmon lies under 5 eV.", "At 633 nm, depending on the polarisation, it reflects 59% along a, 56% along b and 59% along c, a contrast of 3 points.", "The absorption of a small sphere of it in water has no strong, clear peak between 0.5 and 5 eV, but rises to 73 μm² per μm³ by 5 eV. The sphere's plasmon needs ε₁ near −3.5 and a small ε₂.", "From 3.35 eV to 4.65 eV, ε₁ is negative for one polarisation and positive for another, and that is the widest of several such stretches. But to count as hyperbolic it has to be larger in size than ε₂ in both, and no such range is 0.05 eV wide. Within that stretch it comes nearest at 3.56 eV, where ε is 2.3 + 9.6i along a, 0.19 + 7.3i along b and −2.1 + 7.0i along c."]}, "run_times": {"this_property": ["r²SCAN single point with independent-particle optics (11 atoms, 320 k-points, 160-point k-mesh for the optics, 184 bands, k·p interpolation between the k-points): 2.1 min on 4 vCPUs (AMD EPYC)."]}}